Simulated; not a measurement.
{"formula": "FeScO2Cl2", "space_group": "Pmm2", "property": "orbital make-up of the electronic states", "method": {"name": "r²SCAN+U+rVV10 (U = 2.5 eV on Fe), with Löwdin's projections of the states", "program": "our DFT code", "known_error": "In our tests on eleven compounds of Cr to Ni, VASP's U, which acts on other orbitals than our DFT code's, gave the d states 1 to 9 points more of the valence edge, in one made the lowest empty state another band's, and moved the d states' centre up by up to 0.4 eV and the anion's p down by up to 0.6 in the five where those were compared, while another choice of orbitals often changes a share by 10 to 60% of itself."}, "notes": ["Our DFT code projects the states on free atoms' orbitals, made orthogonal by Löwdin's method, and our own script averages over energy, so counts and shares are approximate.", "A shell's centre is the mean energy of the middle 80% of its filled states, over all its element's atoms, and its marks are the means around their 10% and 90% points. Its count includes its share of the bonds, so a formally empty shell has one too.", "What a shell has below the lowest energy that is counted, as in the 2s bands of N, O and F, is left out, so its count can be short.", "Energies are from the valence-band top, and states are counted down to −12 eV. A shell may have gaps between its marks, so its centre is a mean and needn't be a level. Weight in a distant band can pull a mark far out, and the centre too.", "The U lowers the filled states of the shell that it acts on and raises the empty ones, so these figures depend on its size.", "The shares of the highest filled and the lowest empty state are means over any states that are degenerate with them. Those within 0.3 eV can differ, since a flatter band nearby can outweigh that state.", "The rest of the states lies in shells that aren't named, such as most elements' outer s, or in no orbital, as between the atoms. Most metals' empty p shells aren't projected on, so their neighbours' counts and shares take in part of that weight.", "The d shell of Sc is wide enough to take in part of the neighbours' states, so its weight in the filled states can be too high.", "The remaining notes are on the crystal's structure and ground state.", "In our tests on oxides, the gap in r²SCAN with a U missed measured ones by 0.5 eV on average, and was about as often too wide as too narrow.", "r²SCAN+U+rVV10 can choose the wrong magnetic order, or give one to a crystal that really has none."], "structure": {"cell": {"a": 3.381, "b": 3.876, "c": 7.979}, "sites": [["Fe", "1a", 0, 0, 0], ["Sc", "1d", 0.5, 0.5, 0.2306], ["O", "1b", 0, 0.5, 0.0675], ["O", "1c", 0.5, 0, 0.1538], ["Cl", "1b", 0, 0.5, 0.4594], ["Cl", "1c", 0.5, 0, 0.7878]], "relaxed_in": "r²SCAN+U+rVV10 (U = 2.5 eV on Fe)", "starting_structure": "a calculated one from the Open Quantum Materials Database"}, "values": {"filled_shells": {"Fe 3d": {"electrons_per_atom": 5.7, "centre_eV": -5.59, "lower_mark_eV": -6.5, "upper_mark_eV": -1.7}, "Sc 3d": {"electrons_per_atom": 1.2, "centre_eV": -2.53, "lower_mark_eV": -4.4, "upper_mark_eV": -1.0}, "O 2p": {"electrons_per_atom": 5.1, "centre_eV": -2.47, "lower_mark_eV": -4.8, "upper_mark_eV": -0.7}, "Cl 3p": {"electrons_per_atom": 5.5, "centre_eV": -1.49, "lower_mark_eV": -3.1, "upper_mark_eV": -0.5}}, "shares_within_0.3_eV_of_the_valence_band_top_percent": {"Cl 3p": 49, "O 2p": 36, "Fe 3d": 12, "Sc 3d": 2, "the rest": 2}, "shares_within_0.3_eV_of_the_conduction_band_bottom_percent": {"Fe 3d": 90, "O 2p": 5, "Cl 3p": 2, "Sc 3d": 1, "the rest": 2}, "shares_of_the_highest_filled_state_percent": {"Cl 3p": 62, "O 2p": 26, "Fe 3d": 10, "the rest": 1}, "shares_of_the_lowest_empty_state_percent": {"Fe 3d": 90, "O 2p": 4, "Cl 3p": 2, "Sc 3d": 1, "the rest": 3}}, "ground_state": {"method": "r²SCAN+U+rVV10", "program": "our DFT code", "energy_above_hull_meV_per_atom": 29, "magnetic_order": "antiferromagnetic"}, "run_times": {"this_property": ["Our DFT code, r²SCAN+U+rVV10 single point with density of states (24 atoms, 4×4×4 k-mesh, 9×9×9 k-mesh for the density of states, spin-polarised): 3.4 min on 16 vCPUs (Intel Xeon)."]}}